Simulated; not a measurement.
{"formula": "RaNH", "space_group": "I4mm", "property": "spin–orbit splittings at the band edges", "method": {"name": "r²SCAN with spin–orbit coupling", "program": "dft", "known_error": "In our tests on 11 semiconductors with no atom heavier than tellurium, r²SCAN's split-off energies were typically 5% under the measured ones (in Carrier and Wei, arXiv:cond-mat/0403409), while its gaps are usually too narrow, and its spin splittings have had only one test against measurement (Sakano et al., arXiv:1205.3005)."}, "notes": ["The bands, and so the gap, were made self-consistent with spin–orbit coupling, with no atom moved.", "Coordinates of k are in the reciprocal axes of the conventional cell.", "The remaining notes are on the crystal's structure and ground state.", "Nearly all the compounds of Ra from which the hull is built are copies of like elements' compounds, so a missing competing phase is likelier than usual.", "The gap in r²SCAN is typically 20 to 30% too narrow, by our tests."], "structure": {"cell": {"a": 4.194, "c": 6.555}, "sites": [["Ra", "2a", 0, 0, 0], ["N", "2a", 0, 0, 0.4012], ["H", "2a", 0, 0, 0.5592]], "relaxed_in": "r²SCAN", "starting_structure": "a guess, made by putting other elements into another crystal's structure, with its cell estimated from like compounds, by learned potentials and a fit to DFT's volumes"}, "values": {"r²SCAN_gap_without_the_coupling_eV": 1.24, "r²SCAN_gap_with_the_coupling_eV": 1.17, "valence_top_at": "zone-boundary point k = (0, 0, 1)", "conduction_bottom_at": "Γ", "valence_spin_splitting_meV": 0, "valence_spin_splitting_coefficient_α_eV_Å": "under 0.05", "conduction_spin_splitting_meV": 2, "conduction_spin_splitting_coefficient_α_eV_Å": 0.16}, "ground_state": {"method": "r²SCAN", "program": "dft", "energy_above_hull_meV_per_atom": 0, "magnetic_order": "none"}, "notes_on_the_results": {"notes": ["Without the coupling, neither edge is a threefold level that lies clear of the other bands, so no split-off energy is given.", "Spins at the valence edge: the band's two branches lie within 1 meV of each other. Near the zone-boundary point k = (0, 0, 1) they have no splitting that is linear in k, or one with a coefficient under 0.05 eV Å.", "Spins at the conduction edge: the band's two branches lie 1.7 meV apart. The edge lies 0.006 Å⁻¹ from Γ, where time reversal makes them meet, and under 1 meV lower than the band there. Near Γ they part by 2αk, with a linear coefficient α of 0.16 eV Å across [0 0 1] and next to nothing along it. The spins circle round the point at right angles to k, in Rashba's pattern. Their component along any one axis makes up at most 50% of their squared length, with each direction of k weighted by its splitting squared. Rashba's pattern makes up 100% of the spins' squared length, with the same weights."]}, "run_times": {"this_property": ["r²SCAN+SOC single point with band energies (3 atoms, 144 k-points, with a search for the band edges over many further k-points): 36 s on 4 vCPUs (Intel Xeon)."]}}